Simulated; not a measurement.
{"formula": "Li3TlZn4F12", "space_group": "Im-3", "property": "refractive index and optical absorption", "method": {"name": "r²SCAN by independent particles, moved to HSE06's gap, without excitons, local fields, phonons or spin–orbit coupling", "program": "dft", "known_error": "In our tests on 54 crystals with direct gaps over 1.2 eV, it missed the refractive index measured below the gap by 3% on average, while Abbe numbers were about a quarter too high, and absorption near the edge was often only half the measured."}, "notes": ["The onsets rest on HSE06's gap, which is too narrow in such halides, and leave out excitons, which lower a real edge and so take back part of that error. In our tests on five, that gap lay from 1.5 eV under the measured edge of absorption to 0.3 above it.", "In our tests on five halides of Tl or Pb, HSE06's gap with the coupling was 0.4 to 1.0 eV narrower than the measured one.", "Coordinates of k are in the reciprocal axes of the conventional cell.", "The remaining notes are on the crystal's structure and ground state.", "Without spin–orbit coupling, the gap in r²SCAN of a halide of Tl or Pb is typically about 10% too narrow."], "caution": "Some of these results are doubtful; see the notes after them.", "values": {"refractive_index_at_long_wavelengths": 1.6, "electronic_permittivity": 2.56, "refractive_index_at_589_nm": 1.62, "abbe_number": 49, "onset_of_direct_absorption_at_1_per_μm_eV": 6.09, "onset_above_band_gap_eV": 0.35, "onset_of_direct_absorption_at_10_per_μm_eV": 6.09, "direct_absorption_at_589_nm_per_μm": 0, "efficiency_of_an_ideal_solar_cell_0.5_μm_thick_by_direct_absorption_percent": 0.0}, "structure": {"cell": {"a": 7.652}, "sites": [["Li", "6b", 0, 0.5, 0.5], ["Tl", "2a", 0, 0, 0], ["Zn", "8c", 0.25, 0.25, 0.25], ["F", "24g", 0, 0.1832, 0.3169]], "relaxed_in": "r²SCAN", "starting_structure": "a calculated one from the Alexandria database"}, "ground_state": {"method": "r²SCAN", "program": "dft", "energy_above_hull_meV_per_atom": 43, "magnetic_order": "none"}, "notes_on_the_results": {"notes": ["Every transition is moved up by 0.89 eV, which makes the least direct gap 6.09 eV, as in HSE06. The band gap in HSE06 is 5.74 eV, and without phonons nothing is absorbed between the two.", "The transition across r²SCAN's least direct gap, at a point near k = (0.29, 0.21, 0.21), is allowed: its Kane energy 2|p|²/m is 1.15 eV, as a mean over polarisations.", "Up to 13 eV, the mean ε₂, smoothed by 0.1 eV, has peaks of 2.4 at 6.2 eV, 2.1 at 8.6 eV and 2.1 at 10.0 eV.", "Spin–orbit coupling, which is left out, narrows the least direct gap by 0.10 eV, and may move the onsets by as much."]}, "run_times": {"this_property": ["HSE06 single point with band energies (20 atoms, 3×3×3 k-mesh, bands at 4 k-points): 13 s on 16 vCPUs (Intel Xeon).", "r²SCAN single point with independent-particle optics (20 atoms, 5×5×5 k-mesh, 130 bands, k·p interpolation between the k-points): 31 s on 4 vCPUs (Intel Xeon).", "r²SCAN single point with independent-particle optics (20 atoms, 5×5×5 k-mesh, 1 k-point for the optics, 35 empty bands): 15 s on 4 vCPUs (Intel Xeon).", "Together these used 6.5 vCPU-minutes."]}}